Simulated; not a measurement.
{"subject": "A step of wet etching: the Si–N bond of Si(CH₃)₂(NH₂)–NHSiH₃, attacked in water by HF₂⁻, with 3 further water molecules", "context": "The cluster is a free molecule that stands for one site of SiCN, with no lattice to hold it. The etchant is met in buffered and dilute HF. Clusters and etchants are crossed systematically, so this needn't be a workable etch, and one step's rate isn't a film's etch rate.", "cluster_smiles": "C[Si:1](C)(N)[NH:2][SiH3]", "etchant_smiles": "[F-:3].F", "numbered_atoms": "1 is the centre, 2 leaves it, and 3 or an atom like it attacks. Protons on N, O, S and halogens are free to move, so the names are of the starting forms.", "total_charge": -1, "method": {"search": "A learned potential (OrbMol-v2), with a correction for the solvent that we fitted to DFT, searched at random for the complexes, intermediates and saddles, with protons passing directly or by way of the other molecules. It kept only paths on which the named etchant breaks the named bond, though a water may bind the centre too, and which leave the cluster's other bonds whole. So an attack by another of the molecules, on another bond or on a capping group may be faster. Most of that search ran on a quicker network that we taught to copy the potential, which then refined the lowest. All structures are closed shells, so no path by way of radicals, or of the solid's own electrons and holes, was searched.", "structures_and_vibrations": "B3LYP-D4 in PySCF, in a C-PCM continuum of water with SMD's radii (but at least 2 Å for metals), then converged the lowest candidates, followed each saddle downhill to both its ends by relaxations in short steps, and gave the vibrations, by differences of its forces. Its basis is def2-SVP on H to F, and def2-TZVP on heavier atoms without the main groups' f functions, with diffuse functions on N, chalcogens and halogens. Every structure, vibration and energy here is from DFT or beyond. ", "energies": "Final energies are single points by PySCF, in the def2-TZVPD basis with density fitting, in SMD's continuum of water at 25 °C, with SMD18's radii for Br and I and at least 2 Å for each metal. Elements past Kr have def2's scalar-relativistic core potentials, and there is no other relativity, no spin–orbit coupling and no counterpoise correction. The second continuum is C-PCM, with 1.2 times the van der Waals radii (1.32 Å for H, and at least 2.4 Å for metals) and no surface tensions. The values in a vacuum are on the same structures. There most ions with two or more negative charges don't bind their last electrons, which only the basis holds in. CCSD(T) is a composite estimate of its basis limit in a vacuum, with ωB97M-V's solvation energy added: Hartree–Fock in quadruple zeta, MP2's correlation extrapolated from triple and quadruple zeta (both by PySCF), and Psi4's DLPNO-CCSD(T) less its local MP2 in triple zeta, with its normal cut-offs, but for a tight one on pairs and looser ones on triples. The bases are jun-cc-pV(n+d)Z for H, B to F and Al to Cl, cc-pwCVnZ for the d block, and aug-cc-pwCVnZ less its highest diffuse shell for the heavier p block, with core potentials from Cu on. The d block's outer cores and the heavier p block's d shells are correlated, and other cores are frozen. On 14 small reactions of ours, the local approximation was 0.014 eV (0.6% of their mean size) from canonical CCSD(T) on average, and at most 0.04 eV (3%), and bound every complex a little too weakly.", "charges_and_bond_orders": "Charges, Wiberg's bond orders (both in intrinsic atomic orbitals) and frontier levels are ωB97M-V's in SMD. Atoms are numbered by their lines in that point's own structure, and angles are in degrees.", "free_energies": "A free energy adds to each method's energy the zero-point and thermal terms of a rigid rotor and harmonic oscillator, with Grimme's free-rotor entropy for soft modes, at 1 mol/L. Each state is the lowest arrangement that was found for it, with no symmetry number or entropy of conformers, so values are for one bond. Changes of conformer and of hydrogen bonds, the moves of protons away from an intermediate's centre or within the reactants' and products' complexes, and a metal's uptake of water are all taken to be fast.", "barriers_and_rates": "The barrier is the largest rise in free energy along the path, from the separate reactants, their complex, or any intermediate that is reached before that rise's top. B3LYP-D4, with estimated thermal terms, judges which minima off the path are so reached. But where such a minimum seemed deep enough to raise the barrier, and its way in lay within about 30 kJ/mol of that top, ωB97M-V at 25 °C settles it for all methods. Every method's barrier is along the path that is lowest by ωB97M-V, which needn't be its own lowest. Rates are Eyring's, with no tunnelling or recrossing. The continuum is that of pure water at 25 °C at every temperature, which is a rough stand-in for a hot or concentrated bath, and its own entropy is counted in the energy. Bringing molecules together costs a gas's entropy here, so a barrier from the separate reactants probably grows too fast with temperature, by roughly 15 kJ/mol in 100 K, and these rates give no reliable activation energy."}, "known_errors": "These calculations missed their check against measurements, in every method. On 31 measured rates of molecules in water, ωB97M-V's barriers are 13 kJ/mol (17%) off on average, which is over a hundredfold in rate. It orders 49 of 53 clearly different pairs of molecules' rates rightly, but its differences are about as far off as the measured ones are large. Against 19 etch rates of Si, Ge and their compounds, each taken as one site's barrier, it's 27 kJ/mol (30%) off, and orders only 16 of 21 clear pairs rightly, so it doesn't predict selectivities. Its 22 activation energies are 30 kJ/mol (51%) too low on average. No molecule tested an oxidation, fluoride's attack on Si, or any bond of Si or Ge but Si–O, and nothing tested HfO₂, ZrO₂, a low-k film or any III–V compound but AlN. For Si–N bonds, ωB97M-V's barriers are 38 kJ/mol (40%) too low on average against six etch rates of silicon nitride, and they wrongly make it faster than silica in dilute HF. In our own tests, three new searches in place of the one, with an earlier and less thorough way of following them up, moved 102 barriers by 4 kJ/mol (6%) on average, 13 of them by over 10, and by at most 26. Converging and vibrating the structures again in a triple-zeta basis on every atom moved 21 smaller cases' barriers by 1.2 kJ/mol (1.4%) on average, and by at most 4. The forces leave out the grid's response. Adding it, on a finer grid, moved 34 structures' free energies by 0.3 kJ/mol on average (0.4% of a typical barrier), and by at most 3.", "separate_reactants": {"about": "The zero of every level is the cluster alone at 1 mol/L, and the etchant together with its waters at 1 mol/L, each in the continuum. The etchant's waters are arranged as in a further search, for forms with fewer hydrogen bonds, whose softer vibrations lower the free energy. ", "cluster": {"centre": "Si2", "centre's_charge": 1.62, "centre's_neighbours": [{"atoms": "Si2–N5", "group": "NH(Si), which leaves", "length_ang": 1.748, "bond_order": 0.73, "charge": -1.2, "hydrogen_bonds_accepted": 0}, {"atoms": "Si2–C1", "group": "CH₃", "length_ang": 1.865, "bond_order": 0.81, "charge": -0.91, "angle_from_the_leaving_atom": 110}, {"atoms": "Si2–C3", "group": "CH₃", "length_ang": 1.864, "bond_order": 0.81, "charge": -0.91, "angle_from_the_leaving_atom": 109}, {"atoms": "Si2–N4", "group": "NH₂", "length_ang": 1.728, "bond_order": 0.83, "charge": -1.04, "hydrogen_bonds_accepted": 0, "angle_from_the_leaving_atom": 109}], "highest_filled_eV": -9.219, "lowest_empty_eV": 0.959, "imaginary_modes_counted_as_real_per_cm": ["16i"]}, "etchant_with_its_waters": {"molecules": "HF₂⁻ + 3 H₂O", "highest_filled_eV": -11.33, "imaginary_modes_counted_as_real_per_cm": ["52i"]}}, "mechanism": "associative: the centre takes a new group, and the bond breaks afterwards", "lowest_path_found": [{"point": "the reactants' complex", "molecules": "Si₂C₂H₁₃N₂⁺ + 2 F⁻ + 3 H₂O", "free_energy_at_25_C_kJ_per_mol": {"ωB97M-V": 24.0, "PBE0-D3(BJ)": 17.2, "r²SCAN-D4": 13.7, "LC-ωPBE-D3(BJ)": 20.7, "ωB97M-V in C-PCM": 36.0}, "energy_without_thermal_terms_by_ωB97M-V_kJ_per_mol": -60.4, "centre": "Si2", "centre's_charge": 1.61, "centre's_neighbours": [{"atoms": "Si2–N5", "group": "NH(Si), which leaves", "length_ang": 1.712, "bond_order": 0.85, "charge": -1.18, "hydrogen_bonds_accepted": 0}, {"atoms": "Si2–C1", "group": "CH₃", "length_ang": 1.85, "bond_order": 0.87, "charge": -0.9, "angle_from_the_leaving_atom": 113}, {"atoms": "Si2–C3", "group": "CH₃", "length_ang": 1.852, "bond_order": 0.85, "charge": -0.9, "angle_from_the_leaving_atom": 112}, {"atoms": "Si2–N4", "group": "NH₃", "length_ang": 1.835, "bond_order": 0.59, "charge": -0.82, "hydrogen_bonds_accepted": 0, "angle_from_the_leaving_atom": 106}]}, {"point": "saddle 1", "what": "Between the two ends of its descents, Si2–F8 forms.", "unstable_mode_per_cm": "140i", "that_mode_mostly_changes": ["Si2–F8"], "free_energy_at_25_C_kJ_per_mol": {"ωB97M-V": 62.6, "PBE0-D3(BJ)": 65.9, "r²SCAN-D4": 54.5, "LC-ωPBE-D3(BJ)": 67.8, "ωB97M-V in C-PCM": 69.9}, "energy_without_thermal_terms_by_ωB97M-V_kJ_per_mol": -31.9, "centre": "Si2", "centre's_charge": 1.61, "centre's_neighbours": [{"atoms": "Si2–N5", "group": "NH(Si), which leaves", "length_ang": 1.726, "bond_order": 0.83, "charge": -1.16, "hydrogen_bonds_accepted": 0}, {"atoms": "Si2–C1", "group": "CH₃", "length_ang": 1.895, "bond_order": 0.77, "charge": -0.92, "angle_from_the_leaving_atom": 102}, {"atoms": "Si2–C3", "group": "CH₃", "length_ang": 1.867, "bond_order": 0.83, "charge": -0.89, "angle_from_the_leaving_atom": 122}, {"atoms": "Si2–N4", "group": "NH₃", "length_ang": 1.866, "bond_order": 0.57, "charge": -0.78, "hydrogen_bonds_accepted": 0, "angle_from_the_leaving_atom": 116}, {"atoms": "Si2–F8", "group": "F", "length_ang": 2.234, "bond_order": 0.19, "charge": -0.73, "hydrogen_bonds_accepted": 1, "angle_from_the_leaving_atom": 80}]}, {"point": "intermediate 1", "what": "an adduct", "molecules": "Si₂C₂H₁₃N₂F + F⁻ + 3 H₂O", "free_energy_at_25_C_kJ_per_mol": {"ωB97M-V": -3.9, "PBE0-D3(BJ)": 2.5, "r²SCAN-D4": -8.9, "LC-ωPBE-D3(BJ)": 2.7, "ωB97M-V in C-PCM": 6.4}, "energy_without_thermal_terms_by_ωB97M-V_kJ_per_mol": -93.0, "centre": "Si2", "centre's_charge": 1.63, "centre's_neighbours": [{"atoms": "Si2–N5", "group": "NH(Si), which leaves", "length_ang": 1.759, "bond_order": 0.76, "charge": -1.16, "hydrogen_bonds_accepted": 1}, {"atoms": "Si2–C1", "group": "CH₃", "length_ang": 1.883, "bond_order": 0.8, "charge": -0.9, "angle_from_the_leaving_atom": 121}, {"atoms": "Si2–C3", "group": "CH₃", "length_ang": 1.882, "bond_order": 0.8, "charge": -0.9, "angle_from_the_leaving_atom": 121}, {"atoms": "Si2–N4", "group": "NH₃", "length_ang": 2.084, "bond_order": 0.38, "charge": -0.78, "hydrogen_bonds_accepted": 0, "angle_from_the_leaving_atom": 87}, {"atoms": "Si2–F8", "group": "F", "length_ang": 1.763, "bond_order": 0.44, "charge": -0.66, "hydrogen_bonds_accepted": 0, "angle_from_the_leaving_atom": 89}]}, {"point": "saddle 2", "what": "Between the two ends of its descents, H20 moves from O9 to N5 and H27 moves from O10 to O9.", "unstable_mode_per_cm": "874i", "that_mode_mostly_changes": ["O10–H27", "O9–H27"], "free_energy_at_25_C_kJ_per_mol": {"ωB97M-V": 71.6, "PBE0-D3(BJ)": 66.1, "r²SCAN-D4": 52.7, "LC-ωPBE-D3(BJ)": 71.9, "ωB97M-V in C-PCM": 77.4}, "energy_without_thermal_terms_by_ωB97M-V_kJ_per_mol": -12.0, "note": "By ωB97M-V, with the thermal terms, it lies under a neighbouring minimum, and so is no barrier from that side.", "centre": "Si2", "centre's_charge": 1.64, "centre's_neighbours": [{"atoms": "Si2–N5", "group": "NH₂(Si), which leaves", "length_ang": 1.856, "bond_order": 0.61, "charge": -0.98, "hydrogen_bonds_accepted": 0}, {"atoms": "Si2–C1", "group": "CH₃", "length_ang": 1.87, "bond_order": 0.84, "charge": -0.9, "angle_from_the_leaving_atom": 116}, {"atoms": "Si2–C3", "group": "CH₃", "length_ang": 1.872, "bond_order": 0.84, "charge": -0.89, "angle_from_the_leaving_atom": 119}, {"atoms": "Si2–N4", "group": "NH₃", "length_ang": 2.033, "bond_order": 0.42, "charge": -0.79, "hydrogen_bonds_accepted": 0, "angle_from_the_leaving_atom": 84}, {"atoms": "Si2–F8", "group": "F", "length_ang": 1.752, "bond_order": 0.45, "charge": -0.65, "hydrogen_bonds_accepted": 0, "angle_from_the_leaving_atom": 87}], "other_changing_bonds": [{"atoms": "N5–H20", "length_ang": 1.079, "bond_order": 0.7}, {"atoms": "O9–H20", "length_ang": 1.635, "bond_order": 0.15}, {"atoms": "O9–H27", "length_ang": 1.201, "bond_order": 0.45}, {"atoms": "O10–H27", "length_ang": 1.226, "bond_order": 0.42}]}, {"point": "intermediate 2", "what": "an adduct", "molecules": "Si₂C₂H₁₄N₂F⁺ + F⁻ + OH⁻ + 2 H₂O", "free_energy_at_25_C_kJ_per_mol": {"ωB97M-V": 75.1, "PBE0-D3(BJ)": 72.1, "r²SCAN-D4": 60.7, "LC-ωPBE-D3(BJ)": 76.9, "ωB97M-V in C-PCM": 80.8}, "energy_without_thermal_terms_by_ωB97M-V_kJ_per_mol": -15.9, "centre": "Si2", "centre's_charge": 1.64, "centre's_neighbours": [{"atoms": "Si2–N5", "group": "NH₂(Si), which leaves", "length_ang": 1.865, "bond_order": 0.6, "charge": -0.97, "hydrogen_bonds_accepted": 0}, {"atoms": "Si2–C1", "group": "CH₃", "length_ang": 1.87, "bond_order": 0.84, "charge": -0.9, "angle_from_the_leaving_atom": 115}, {"atoms": "Si2–C3", "group": "CH₃", "length_ang": 1.871, "bond_order": 0.84, "charge": -0.89, "angle_from_the_leaving_atom": 119}, {"atoms": "Si2–N4", "group": "NH₃", "length_ang": 2.018, "bond_order": 0.43, "charge": -0.79, "hydrogen_bonds_accepted": 0, "angle_from_the_leaving_atom": 85}, {"atoms": "Si2–F8", "group": "F", "length_ang": 1.755, "bond_order": 0.45, "charge": -0.65, "hydrogen_bonds_accepted": 0, "angle_from_the_leaving_atom": 87}]}, {"point": "saddle 3", "what": "Between the two ends of its descents, Si2–N5 breaks and H24 moves from N4 to O9.", "unstable_mode_per_cm": "674i", "that_mode_mostly_changes": ["O9–H24", "N4–H24"], "free_energy_at_25_C_kJ_per_mol": {"ωB97M-V": 67.8, "PBE0-D3(BJ)": 62.7, "r²SCAN-D4": 51.5, "LC-ωPBE-D3(BJ)": 69.2, "ωB97M-V in C-PCM": 73.0}, "energy_without_thermal_terms_by_ωB97M-V_kJ_per_mol": -16.2, "note": "By ωB97M-V, with the thermal terms, it lies under a neighbouring minimum, and so is no barrier from that side.", "centre": "Si2", "centre's_charge": 1.66, "centre's_neighbours": [{"atoms": "Si2–N5", "group": "NH₂(Si), which leaves", "length_ang": 2.209, "bond_order": 0.31, "charge": -0.98, "hydrogen_bonds_accepted": 0}, {"atoms": "Si2–C1", "group": "CH₃", "length_ang": 1.869, "bond_order": 0.83, "charge": -0.9, "angle_from_the_leaving_atom": 88}, {"atoms": "Si2–C3", "group": "CH₃", "length_ang": 1.871, "bond_order": 0.84, "charge": -0.89, "angle_from_the_leaving_atom": 88}, {"atoms": "Si2–N4", "group": "NH₃", "length_ang": 1.811, "bond_order": 0.67, "charge": -0.86, "hydrogen_bonds_accepted": 0, "angle_from_the_leaving_atom": 82}, {"atoms": "Si2–F7", "group": "F", "length_ang": 1.724, "bond_order": 0.49, "charge": -0.66, "hydrogen_bonds_accepted": 0, "angle_from_the_leaving_atom": 172}], "other_changing_bonds": [{"atoms": "N4–H24", "length_ang": 1.206, "bond_order": 0.52}, {"atoms": "O9–H24", "length_ang": 1.323, "bond_order": 0.34}]}, {"point": "the products' complex", "molecules": "SiC₂H₈NF + SiH₅N + F⁻ + 3 H₂O", "free_energy_at_25_C_kJ_per_mol": {"ωB97M-V": -9.6, "PBE0-D3(BJ)": -8.5, "r²SCAN-D4": -15.3, "LC-ωPBE-D3(BJ)": -3.0, "ωB97M-V in C-PCM": 0.2}, "energy_without_thermal_terms_by_ωB97M-V_kJ_per_mol": -78.3, "centre": "Si2", "centre's_charge": 1.72, "centre's_neighbours": [{"atoms": "Si2–N5", "group": "NH₂(Si), which leaves", "length_ang": 4.201, "bond_order": 0, "charge": -1.03, "hydrogen_bonds_accepted": 1}, {"atoms": "Si2–C1", "group": "CH₃", "length_ang": 1.851, "bond_order": 0.83, "charge": -0.92}, {"atoms": "Si2–C3", "group": "CH₃", "length_ang": 1.852, "bond_order": 0.83, "charge": -0.93}, {"atoms": "Si2–N4", "group": "NH₂", "length_ang": 1.713, "bond_order": 0.85, "charge": -1.02, "hydrogen_bonds_accepted": 1}, {"atoms": "Si2–F8", "group": "F", "length_ang": 1.654, "bond_order": 0.59, "charge": -0.61, "hydrogen_bonds_accepted": 0}], "imaginary_modes_counted_as_real_per_cm": ["17i"]}], "another_path": {"mechanism": "associative: the centre takes a new group, and the bond breaks afterwards", "points": ["the reactants' complex", {"point": "saddle 4", "what": "Between the two ends of its descents, Si2–F7 forms.", "unstable_mode_per_cm": "96i", "that_mode_mostly_changes": ["Si2–F7"], "free_energy_at_25_C_kJ_per_mol": {"ωB97M-V": 85.9, "PBE0-D3(BJ)": 86.1, "r²SCAN-D4": 78.5, "LC-ωPBE-D3(BJ)": 86.0, "ωB97M-V in C-PCM": 101.5}, "energy_without_thermal_terms_by_ωB97M-V_kJ_per_mol": 7.1, "centre": "Si2", "centre's_charge": 1.58, "centre's_neighbours": [{"atoms": "Si2–N5", "group": "NH₂(Si), which leaves", "length_ang": 1.886, "bond_order": 0.56, "charge": -0.97, "hydrogen_bonds_accepted": 0}, {"atoms": "Si2–C1", "group": "CH₃", "length_ang": 1.857, "bond_order": 0.86, "charge": -0.89, "angle_from_the_leaving_atom": 99}, {"atoms": "Si2–C3", "group": "CH₃", "length_ang": 1.859, "bond_order": 0.84, "charge": -0.9, "angle_from_the_leaving_atom": 102}, {"atoms": "Si2–N4", "group": "NH₂", "length_ang": 1.735, "bond_order": 0.82, "charge": -0.99, "hydrogen_bonds_accepted": 1, "angle_from_the_leaving_atom": 98}, {"atoms": "Si2–F7", "group": "F", "length_ang": 2.587, "bond_order": 0.1, "charge": -0.71, "hydrogen_bonds_accepted": 2, "angle_from_the_leaving_atom": 171}]}, {"point": "intermediate 3", "what": "an adduct", "molecules": "Si₂C₂H₁₃N₂F + F⁻ + 3 H₂O", "free_energy_at_25_C_kJ_per_mol": {"ωB97M-V": 46.1, "PBE0-D3(BJ)": 49.4, "r²SCAN-D4": 42.8, "LC-ωPBE-D3(BJ)": 50.7, "ωB97M-V in C-PCM": 55.6}, "energy_without_thermal_terms_by_ωB97M-V_kJ_per_mol": -34.9, "centre": "Si2", "centre's_charge": 1.63, "centre's_neighbours": [{"atoms": "Si2–N5", "group": "NH₂(Si), which leaves", "length_ang": 2.208, "bond_order": 0.31, "charge": -0.97, "hydrogen_bonds_accepted": 0}, {"atoms": "Si2–C1", "group": "CH₃", "length_ang": 1.876, "bond_order": 0.81, "charge": -0.9, "angle_from_the_leaving_atom": 86}, {"atoms": "Si2–C3", "group": "CH₃", "length_ang": 1.878, "bond_order": 0.81, "charge": -0.9, "angle_from_the_leaving_atom": 89}, {"atoms": "Si2–N4", "group": "NH₂", "length_ang": 1.751, "bond_order": 0.79, "charge": -0.99, "hydrogen_bonds_accepted": 1, "angle_from_the_leaving_atom": 86}, {"atoms": "Si2–F7", "group": "F", "length_ang": 1.759, "bond_order": 0.46, "charge": -0.63, "hydrogen_bonds_accepted": 1, "angle_from_the_leaving_atom": 176}]}, {"point": "saddle 5", "what": "Between the two ends of its descents, Si2–N5 breaks.", "unstable_mode_per_cm": "88i", "that_mode_mostly_changes": ["Si2–N5"], "free_energy_at_25_C_kJ_per_mol": {"ωB97M-V": 44.9, "PBE0-D3(BJ)": 49.7, "r²SCAN-D4": 42.8, "LC-ωPBE-D3(BJ)": 51.7, "ωB97M-V in C-PCM": 53.9}, "energy_without_thermal_terms_by_ωB97M-V_kJ_per_mol": -32.7, "note": "By ωB97M-V, with the thermal terms, it lies under a neighbouring minimum, and so is no barrier from that side.", "centre": "Si2", "centre's_charge": 1.66, "centre's_neighbours": [{"atoms": "Si2–N5", "group": "NH₂(Si), which leaves", "length_ang": 2.487, "bond_order": 0.19, "charge": -1.0, "hydrogen_bonds_accepted": 0}, {"atoms": "Si2–C1", "group": "CH₃", "length_ang": 1.868, "bond_order": 0.82, "charge": -0.9, "angle_from_the_leaving_atom": 82}, {"atoms": "Si2–C3", "group": "CH₃", "length_ang": 1.87, "bond_order": 0.82, "charge": -0.91, "angle_from_the_leaving_atom": 85}, {"atoms": "Si2–N4", "group": "NH₂", "length_ang": 1.744, "bond_order": 0.79, "charge": -0.99, "hydrogen_bonds_accepted": 1, "angle_from_the_leaving_atom": 83}, {"atoms": "Si2–F7", "group": "F", "length_ang": 1.715, "bond_order": 0.51, "charge": -0.61, "hydrogen_bonds_accepted": 1, "angle_from_the_leaving_atom": 176}]}, "the products' complex"]}, "net_reaction": {"about": "That bond's reaction with the neutral reagent, between separate molecules in the continuum with no explicit water, each at 1 mol/L but for water, which is pure. Against eight measured equilibria, ωB97M-V's net reactions are 28 kJ/mol (109%) too favourable for the four in which HF replaces a borate's OH, and 6 (47%) off on average for the rest. Against the NBS tables (Wagman et al., J. Phys. Chem. Ref. Data 11, Suppl. 2, 1982), ωB97M-V in SMD hydrates a lone HF 14 kJ/mol (43%) too weakly, and a water 4 kJ/mol (16%) too strongly, which by itself makes the side with HF too high.", "smiles": "C[Si](C)(N)N[SiH3] + F >> C[Si](C)(N)F + N[SiH3]", "free_energy_at_25_C_kJ_per_mol": {"ωB97M-V": -88.2, "PBE0-D3(BJ)": -82.3, "r²SCAN-D4": -91.3, "LC-ωPBE-D3(BJ)": -82.8, "CCSD(T)": -85.4, "ωB97M-V in C-PCM": -88.5}, "energy_without_thermal_terms_by_ωB97M-V_kJ_per_mol": -84.2}, "other_saddles_or_held_points": {"about": "These are the structures' own B3LYP-D4 energies, with no thermal terms, above the reactants' complex. None is on the paths above.", "list": [{"between": ["intermediate 3", "intermediate 2"], "is_a_saddle": true, "energy_kJ_per_mol": 77.6, "changing_bonds_ang": ["N–H 1.26", "O–H 1.26"]}]}, "starts_in_the_search": 10559, "series": ["Si–NHSiH₃, with NH₂ or CH₃ on the centre, in which what changes is the number of CH₃ groups on the centre", "Si(CH₃)₂(NH₂)–NHSiH₃ with each etchant"], "structures_ang": {"the separate cluster": ["C 0.897 -0.432 -1.919", "Si -0.226 0.006 -0.495", "C -1.504 1.267 -0.995", "N -1.025 -1.435 0.025", "N 0.718 0.642 0.831", "Si 0.964 -0.075 2.375", "H 0.323 -0.764 -2.800", "H 1.501 0.442 -2.215", "H 1.592 -1.239 -1.634", "H -2.058 0.946 -1.892", "H -2.231 1.432 -0.182", "H -1.025 2.236 -1.218", "H -0.502 -2.303 0.130", "H -1.777 -1.390 0.711", "H 1.195 1.532 0.678", "H 1.566 -1.434 2.292", "H 1.887 0.795 3.150", "H -0.295 -0.225 3.157"], "the reactants' complex": ["C 1.754 1.111 1.466", "Si 1.217 0.020 0.072", "C 2.602 -0.830 -0.817", "N 0.265 -1.344 0.849", "N 0.143 0.796 -1.012", "Si -0.778 2.251 -0.906", "F -0.937 -2.717 -1.102", "F -1.934 -0.404 1.999", "O -3.064 -1.348 -0.223", "O -0.375 -1.282 -3.164", "O -1.930 2.011 2.894", "H 0.896 1.489 2.042", "H 2.405 0.543 2.150", "H 2.324 1.975 1.087", "H 2.212 -1.479 -1.617", "H 3.192 -1.451 -0.124", "H 3.275 -0.087 -1.275", "H -0.567 -0.973 1.393", "H 0.828 -1.922 1.482", "H -0.051 0.230 -1.852", "H -0.593 3.079 -2.128", "H -0.321 3.023 0.274", "H -2.237 1.999 -0.767", "H -0.145 -1.977 0.106", "H -2.314 -1.877 -0.588", "H -2.699 -0.965 0.613", "H 0.515 -1.535 -3.450", "H -0.578 -1.882 -2.387", "H -1.195 2.465 2.458", "H -1.912 1.080 2.526"], "saddle 1": ["C -2.419 -1.221 -0.221", "Si -1.327 0.274 -0.630", "C -2.320 1.231 -1.888", "N -1.427 1.037 1.070", "N 0.170 -0.488 -1.025", "Si 0.561 -2.161 -1.183", "F 0.608 0.351 2.617", "F -0.008 2.073 -0.744", "O 1.921 1.971 0.978", "O 3.660 0.106 0.073", "O 2.447 -1.465 2.142", "H -2.037 -1.813 0.627", "H -2.519 -1.896 -1.088", "H -3.436 -0.882 0.042", "H -3.060 0.576 -2.374", "H -2.870 2.048 -1.391", "H -1.680 1.683 -2.659", "H -1.341 2.056 1.015", "H -2.306 0.814 1.548", "H 0.924 0.160 -1.245", "H -0.208 -2.835 -2.266", "H 2.003 -2.262 -1.516", "H 0.303 -2.935 0.058", "H -0.633 0.708 1.700", "H 1.485 1.405 1.665", "H 1.211 2.060 0.279", "H 3.065 0.850 0.367", "H 4.557 0.403 0.288", "H 1.726 -0.812 2.342", "H 2.949 -1.034 1.419"], "intermediate 1": ["C 0.698 -1.867 2.213", "Si -0.228 -1.150 0.738", "C -1.947 -0.441 1.024", "N 0.621 0.692 1.217", "N 0.553 -0.999 -0.831", "Si 0.722 -2.289 -1.968", "F 0.146 2.768 -0.740", "F -0.878 -2.705 0.221", "O 2.339 1.598 -1.580", "O -1.228 1.012 -2.156", "O -1.640 3.720 0.906", "H 0.416 -2.910 2.417", "H 0.508 -1.275 3.125", "H 1.786 -1.839 2.031", "H -2.427 -0.987 1.854", "H -1.971 0.631 1.267", "H -2.573 -0.603 0.131", "H 0.300 1.003 2.137", "H 0.391 1.445 0.547", "H 1.216 -0.235 -0.973", "H 1.624 -1.790 -3.044", "H 1.340 -3.526 -1.422", "H -0.560 -2.674 -2.614", "H 1.642 0.647 1.269", "H -2.089 2.937 1.256", "H 2.229 1.446 -2.530", "H -0.781 0.216 -1.802", "H -0.768 1.738 -1.662", "H -0.960 3.357 0.275", "H 1.519 2.084 -1.303"], "saddle 2": ["C 1.121 -2.299 1.357", "Si 0.404 -1.347 -0.084", "C 1.175 -1.276 -1.789", "N 1.495 0.282 0.456", "N -1.059 -0.272 0.302", "Si -2.660 -1.039 0.549", "F -0.363 1.142 2.423", "F -0.739 -2.596 -0.534", "O -1.343 1.520 -1.716", "O 0.778 2.567 -1.188", "O -0.020 3.477 1.265", "H 2.215 -2.178 1.410", "H 0.886 -3.371 1.303", "H 0.706 -1.907 2.302", "H 2.247 -1.029 -1.742", "H 1.052 -2.226 -2.330", "H 0.683 -0.485 -2.380", "H 2.491 0.056 0.507", "H 1.195 0.629 1.379", "H -1.172 0.440 -0.501", "H -3.224 -1.482 -0.739", "H -2.552 -2.135 1.531", "H -3.521 0.031 1.110", "H 1.393 1.078 -0.200", "H 0.288 3.213 0.360", "H -1.254 1.027 -2.544", "H -0.288 2.061 -1.523", "H 1.063 3.184 -1.876", "H -0.163 2.612 1.733", "H -0.838 0.325 1.160"], "intermediate 2": ["C 1.164 -2.350 1.270", "Si 0.445 -1.365 -0.148", "C 1.198 -1.244 -1.857", "N 1.503 0.254 0.426", "N -1.044 -0.325 0.274", "Si -2.627 -1.140 0.514", "F -0.398 1.042 2.409", "F -0.688 -2.617 -0.625", "O -1.326 1.552 -1.807", "O 0.882 2.551 -1.099", "O -0.047 3.408 1.269", "H 2.254 -2.205 1.346", "H 0.956 -3.425 1.176", "H 0.724 -2.001 2.220", "H 2.263 -0.966 -1.815", "H 1.097 -2.186 -2.415", "H 0.679 -0.456 -2.430", "H 2.503 0.041 0.460", "H 1.214 0.565 1.365", "H -1.171 0.395 -0.489", "H -2.473 -2.247 1.476", "H -3.508 -0.102 1.102", "H -3.190 -1.571 -0.779", "H 1.385 1.082 -0.203", "H 0.323 3.152 0.375", "H -2.018 2.197 -1.603", "H -0.423 2.025 -1.579", "H 1.346 3.139 -1.712", "H -0.191 2.542 1.729", "H -0.830 0.254 1.153"], "saddle 3": ["C 2.764 -0.430 -0.141", "Si 1.018 -1.091 -0.229", "C 0.172 -1.944 1.205", "N 0.015 -0.564 -1.642", "N 0.314 0.835 0.593", "Si 1.108 1.573 1.987", "F 1.396 -2.571 -1.028", "F 0.276 2.206 -1.797", "O -2.469 -0.521 -1.196", "O -2.336 2.096 -2.018", "O -2.626 0.195 1.317", "H 3.091 -0.328 0.907", "H 2.842 0.562 -0.611", "H 3.470 -1.108 -0.643", "H 0.054 -1.326 2.105", "H 0.735 -2.851 1.476", "H -0.832 -2.268 0.883", "H 0.174 0.432 -1.897", "H 0.208 -1.138 -2.467", "H 0.324 1.491 -0.221", "H 2.292 2.317 1.507", "H 0.182 2.505 2.678", "H 1.523 0.520 2.941", "H -1.173 -0.616 -1.441", "H -0.682 0.670 0.809", "H -2.949 -1.259 -1.597", "H -1.347 2.191 -1.949", "H -2.493 1.151 -1.772", "H -2.630 -0.156 0.372", "H -2.420 -0.574 1.867"], "the products' complex": ["C -0.385 2.172 0.598", "Si 1.296 1.755 1.253", "C 2.625 2.988 0.878", "N 1.763 0.201 0.705", "N -0.387 -2.000 0.403", "Si -1.672 -1.949 1.554", "F -0.830 -1.034 -2.337", "F 1.139 1.765 2.900", "O -1.142 -3.563 -2.844", "O 1.509 0.180 -2.199", "O -2.939 0.140 -1.378", "H -0.718 3.154 0.971", "H -0.375 2.204 -0.503", "H -1.120 1.416 0.915", "H 2.737 3.111 -0.211", "H 2.383 3.972 1.313", "H 3.594 2.660 1.287", "H 2.699 -0.139 0.926", "H -1.241 -3.976 -1.973", "H 0.138 -2.873 0.344", "H -2.049 -0.536 1.806", "H -1.173 -2.559 2.813", "H -2.917 -2.673 1.164", "H -0.564 -1.648 -0.547", "H -2.610 0.736 -0.690", "H -1.021 -2.593 -2.648", "H 0.629 -0.272 -2.273", "H 1.668 0.229 -1.229", "H -2.120 -0.294 -1.746", "H 1.081 -0.572 0.747"], "saddle 4": ["C -1.043 0.689 1.648", "Si 0.268 0.022 0.514", "C 1.614 -0.941 1.362", "N -0.199 -0.420 -1.097", "N 1.144 1.637 0.089", "Si 2.588 1.704 -0.982", "F -1.156 -2.121 0.775", "F -0.547 3.246 -0.917", "O -2.238 1.443 -1.826", "O 0.332 -4.045 -0.038", "O -3.434 -1.230 -0.097", "H -1.813 1.235 1.084", "H -1.526 -0.114 2.219", "H -0.580 1.394 2.359", "H 1.202 -1.820 1.875", "H 2.373 -1.285 0.642", "H 2.116 -0.305 2.110", "H -0.273 -3.308 0.274", "H -0.575 -1.364 -1.165", "H 0.393 2.331 -0.339", "H 2.183 1.141 -2.286", "H 2.982 3.122 -1.111", "H 3.669 0.905 -0.370", "H 0.475 -0.271 -1.848", "H -1.699 2.215 -1.509", "H -1.613 0.698 -1.647", "H 1.395 2.074 0.986", "H -0.255 -4.691 -0.455", "H -3.226 -0.367 -0.487", "H -2.557 -1.572 0.238"], "intermediate 3": ["C -1.090 0.355 1.613", "Si 0.126 -0.569 0.523", "C 1.768 -1.058 1.294", "N -0.158 -0.691 -1.201", "N 0.980 1.418 0.081", "Si 2.441 1.635 -0.891", "F -0.618 -2.146 0.762", "F -0.907 3.022 -1.085", "O -2.321 1.047 -1.836", "O 0.760 -4.370 -0.010", "O -4.322 0.520 -0.084", "H -1.623 1.136 1.051", "H -1.836 -0.324 2.053", "H -0.555 0.853 2.438", "H 1.629 -1.892 1.999", "H 2.474 -1.395 0.517", "H 2.243 -0.227 1.836", "H 0.261 -3.575 0.275", "H -0.340 -1.632 -1.546", "H 0.210 2.004 -0.337", "H 2.214 0.986 -2.203", "H 2.730 3.074 -1.107", "H 3.587 1.004 -0.202", "H 0.460 -0.215 -1.854", "H -1.817 1.879 -1.560", "H -1.654 0.339 -1.649", "H 1.130 1.804 1.019", "H 1.689 -4.100 0.046", "H -3.580 0.728 -0.714", "H -3.881 0.390 0.769"], "saddle 5": ["C -1.091 0.329 1.604", "Si 0.064 -0.690 0.546", "C 1.749 -1.077 1.257", "N -0.183 -0.707 -1.180", "N 1.025 1.552 0.060", "Si 2.483 1.716 -0.891", "F -0.666 -2.223 0.781", "F -0.998 3.091 -1.095", "O -2.322 1.059 -1.824", "O 0.739 -4.499 0.040", "O -4.317 0.498 -0.082", "H -1.565 1.135 1.027", "H -1.885 -0.302 2.032", "H -0.539 0.795 2.436", "H 1.687 -1.953 1.924", "H 2.466 -1.319 0.455", "H 2.161 -0.236 1.834", "H 0.236 -3.708 0.317", "H -0.349 -1.632 -1.577", "H 0.235 2.102 -0.345", "H 2.288 0.970 -2.160", "H 2.808 3.127 -1.233", "H 3.622 1.138 -0.142", "H 0.475 -0.210 -1.776", "H -1.834 1.904 -1.547", "H -1.651 0.356 -1.633", "H 1.153 1.886 1.019", "H 1.666 -4.222 0.089", "H -3.578 0.721 -0.711", "H -3.878 0.400 0.776"]}, "run_times": ["search by a learned potential (OrbMol-v2) plus a model of solvation (30 atoms): 910 s on 32 vCPUs (AMD EPYC).", "convergence of saddles, with the descents to their ends, by B3LYP-D4 in C-PCM water, in PySCF, 6 runs (30 atoms): 520 to 867 s each on 8 vCPUs (AMD EPYC).", "relaxation of the lowest candidates by B3LYP-D4 in C-PCM water, in PySCF, 6 runs (30 atoms): 47 to 752 s each on 8 vCPUs (AMD EPYC).", "vibrations by B3LYP-D4 in C-PCM water, in PySCF, 11 runs (18 to 30 atoms): 185 to 1,320 s each on 16 vCPUs (AMD EPYC, Intel Xeon).", "search by a learned potential (OrbMol-v2) plus a model of solvation, 3 runs (12 to 18 atoms): 31 to 333 s each on 16 vCPUs (AMD EPYC).", "relaxation of the lowest candidates by B3LYP-D4 in C-PCM water, in PySCF, 5 runs (2 to 18 atoms): 12 to 250 s each on 4 vCPUs (AMD EPYC, Intel Xeon).", "vibrations by B3LYP-D4 in C-PCM water, in PySCF, 4 runs (2 to 13 atoms): 7 to 189 s each on 4 vCPUs (AMD EPYC).", "search by a learned potential (OrbMol-v2) plus a model of solvation, 2 runs (2 to 7 atoms): 11 to 22 s each on 4 vCPUs (AMD EPYC).", "def2-TZVPD single points in PySCF, in four functionals in SMD water, and in ωB97M-V also in C-PCM and a vacuum, 15 runs (2 to 30 atoms): 11 to 1,396 s each on 4 vCPUs (AMD EPYC, Intel Xeon)."]}